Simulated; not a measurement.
{"formula": "SrAg2MnV2O8", "space_group": "C2/c", "property": "infrared spectrum", "method": {"name": "r²SCAN+U (U = 1.7 eV on Mn and 1 eV on V), from the harmonic vibrations at Γ and the Born charges, with those charges from Berry phases, and with the electronic permittivity in HSE06", "program": "dft", "known_error": "In our tests of r²SCAN on 200 measured infrared and Raman lines of 41 crystals, half of the frequencies were within 1.6% and nine in ten within 7%, soft ones worst, but no intensity was compared with a measurement; none of those tests was on a magnet."}, "notes": ["In our tests HSE06's electronic permittivity was 5% below the measured one in MnO, and 7 to 25% below PBEsol+U's in four oxides.", "By symmetry, the optical modes are 19Ag + 20Bg, seen in Raman spectra alone; and 21Au + 21Bu, seen in infrared spectra alone.", "Only a few kinds of bond are examined in naming a mode's motion, so it may also stretch others.", "The lines are at their harmonic, transverse frequencies. Stability away from Γ wasn't calculated. Intensities are areas, averaged over directions and for a mole of the formula as it's written. A relative one has the largest as 100, and is null where symmetry forbids the line. Brackets give the direction of the field that is absorbed. Only the main shares of the kinetic energy are given.", "The remaining notes are on the crystal's structure and ground state.", "In our tests on oxides, the gap in r²SCAN with a U missed measured ones by 0.5 eV on average, and was about as often too wide as too narrow.", "r²SCAN+U can choose the wrong magnetic order, or give one to a crystal that really has none."], "caution": "The crystal's structure or ground state is in some doubt; see the notes after the results.", "structure": {"cell": {"a": 9.764, "b": 5.605, "c": 13.789, "beta": 90.55}, "sites": [["Ag", "8f", 0.1623, 0.4484, 0.0959], ["Sr", "4e", 0, 0.9169, 0.25], ["Mn", "4a", 0, 0, 0], ["V", "8f", 0.1735, 0.4607, 0.3696], ["O", "8f", 0.0724, 0.2088, 0.3812], ["O", "8f", 0.112, 0.308, 0.9401], ["O", "8f", 0.1589, 0.097, 0.5977], ["O", "8f", 0.1677, 0.4408, 0.7536]], "relaxed_in": "r²SCAN+U (U = 1.7 eV on Mn and 1 eV on V)", "starting_structure": "a measured one from the Crystallography Open Database"}, "values": {"infrared_active_lines": 42, "strongest_line_cm-1": 760, "its_intensity_km_per_mol": 2186, "total_intensity_km_per_mol": 10205, "highest_polar_longitudinal_frequency_cm-1": 923, "lines": [{"frequency_cm-1": 42, "symmetry": "Ag", "relative_intensity": null, "raman_active": true, "kinetic_energy": "Ag 84%"}, {"frequency_cm-1": 44, "symmetry": "Au (∥ b)", "relative_intensity": 0, "raman_active": false, "kinetic_energy": "Ag 83%"}, {"frequency_cm-1": 46, "symmetry": "Bg", "relative_intensity": null, "raman_active": true, "kinetic_energy": "Ag 68%"}, {"frequency_cm-1": 49, "symmetry": "Bu (⊥ b)", "relative_intensity": 0, "raman_active": false, "kinetic_energy": "Ag 71%"}, {"frequency_cm-1": 51, "symmetry": "Ag", "relative_intensity": null, "raman_active": true, "kinetic_energy": "Ag 69%, O 19%"}, {"frequency_cm-1": 58, "symmetry": "Bg", "relative_intensity": null, "raman_active": true, "kinetic_energy": "Ag 95%"}, {"frequency_cm-1": 61, "symmetry": "Ag", "relative_intensity": null, "raman_active": true, "kinetic_energy": "Ag 69%"}, {"frequency_cm-1": 63, "symmetry": "Bu (⊥ b)", "relative_intensity": 0, "raman_active": false, "kinetic_energy": "Ag 46%, Sr 33%"}, {"frequency_cm-1": 67, "symmetry": "Bg", "relative_intensity": null, "raman_active": true, "kinetic_energy": "O 77%", "motion": "turns VO₄ groups"}, {"frequency_cm-1": 69, "symmetry": "Bu (⊥ b)", "relative_intensity": 4, "raman_active": false, "kinetic_energy": "Ag 54%, O 21%"}, {"frequency_cm-1": 70, "symmetry": "Au (∥ b)", "relative_intensity": 2, "raman_active": false, "kinetic_energy": "Ag 74%"}, {"frequency_cm-1": 76, "symmetry": "Ag", "relative_intensity": null, "raman_active": true, "kinetic_energy": "O 83%", "motion": "turns VO₄ groups"}, {"frequency_cm-1": 79, "symmetry": "Bg", "relative_intensity": null, "raman_active": true, "kinetic_energy": "Sr 53%, Ag 29%"}, {"frequency_cm-1": 87, "symmetry": "Au (∥ b)", "relative_intensity": 0, "raman_active": false, "kinetic_energy": "O 68%, V 16%", "motion": "stretches Ag–O"}, {"frequency_cm-1": 95, "symmetry": "Bu (⊥ b)", "relative_intensity": 2, "raman_active": false, "kinetic_energy": "Sr 45%, O 28%"}, {"frequency_cm-1": 97, "symmetry": "Au (∥ b)", "relative_intensity": 0, "raman_active": false, "kinetic_energy": "O 42%, Mn 27%, V 21%"}, {"frequency_cm-1": 99, "symmetry": "Ag", "relative_intensity": null, "raman_active": true, "kinetic_energy": "Ag 37%, Sr 30%, O 22%"}, {"frequency_cm-1": 112, "symmetry": "Au (∥ b)", "relative_intensity": 0, "raman_active": false, "kinetic_energy": "Sr 45%, Ag 29%, O 19%"}, {"frequency_cm-1": 112, "symmetry": "Bg", "relative_intensity": null, "raman_active": true, "kinetic_energy": "O 53%, Ag 27%"}, {"frequency_cm-1": 120, "symmetry": "Bg", "relative_intensity": null, "raman_active": true, "kinetic_energy": "Ag 35%, Sr 35%, O 21%"}, {"frequency_cm-1": 120, "symmetry": "Bu (⊥ b)", "relative_intensity": 0, "raman_active": false, "kinetic_energy": "O 74%", "motion": "turns VO₄ groups"}, {"frequency_cm-1": 127, "symmetry": "Bu (⊥ b)", "relative_intensity": 0, "raman_active": false, "kinetic_energy": "O 46%, Mn 17%, V 16%"}, {"frequency_cm-1": 133, "symmetry": "Au (∥ b)", "relative_intensity": 1, "raman_active": false, "kinetic_energy": "Ag 34%, O 31%, Mn 18%"}, {"frequency_cm-1": 135, "symmetry": "Bg", "relative_intensity": null, "raman_active": true, "kinetic_energy": "Sr 47%, Ag 25%, O 20%"}, {"frequency_cm-1": 140, "symmetry": "Ag", "relative_intensity": null, "raman_active": true, "kinetic_energy": "O 59%, V 39%", "motion": "shifts VO₄ groups"}, {"frequency_cm-1": 149, "symmetry": "Au (∥ b)", "relative_intensity": 0, "raman_active": false, "kinetic_energy": "Mn 37%, O 19%, Ag 16%"}, {"frequency_cm-1": 151, "symmetry": "Bg", "relative_intensity": null, "raman_active": true, "kinetic_energy": "O 58%, V 29%", "motion": "shifts VO₄ groups"}, {"frequency_cm-1": 157, "symmetry": "Bu (⊥ b)", "relative_intensity": 2, "raman_active": false, "kinetic_energy": "O 75%", "motion": "turns VO₄ groups"}, {"frequency_cm-1": 158, "symmetry": "Ag", "relative_intensity": null, "raman_active": true, "kinetic_energy": "O 49%, Sr 26%, V 23%"}, {"frequency_cm-1": 170, "symmetry": "Bg", "relative_intensity": null, "raman_active": true, "kinetic_energy": "O 73%, V 21%"}, {"frequency_cm-1": 173, "symmetry": "Bu (⊥ b)", "relative_intensity": 8, "raman_active": false, "kinetic_energy": "Sr 42%, O 23%, V 18%"}, {"frequency_cm-1": 175, "symmetry": "Ag", "relative_intensity": null, "raman_active": true, "kinetic_energy": "O 78%", "motion": "turns VO₄ groups"}, {"frequency_cm-1": 178, "symmetry": "Au (∥ b)", "relative_intensity": 0, "raman_active": false, "kinetic_energy": "O 64%, Mn 30%"}, {"frequency_cm-1": 182, "symmetry": "Bu (⊥ b)", "relative_intensity": 14, "raman_active": false, "kinetic_energy": "Mn 63%, O 24%"}, {"frequency_cm-1": 188, "symmetry": "Bg", "relative_intensity": null, "raman_active": true, "kinetic_energy": "O 51%, V 39%", "motion": "shifts VO₄ groups"}, {"frequency_cm-1": 189, "symmetry": "Au (∥ b)", "relative_intensity": 22, "raman_active": false, "kinetic_energy": "Mn 40%, O 39%"}, {"frequency_cm-1": 208, "symmetry": "Au (∥ b)", "relative_intensity": 0, "raman_active": false, "kinetic_energy": "O 81%", "motion": "turns VO₄ groups"}, {"frequency_cm-1": 209, "symmetry": "Bu (⊥ b)", "relative_intensity": 10, "raman_active": false, "kinetic_energy": "Mn 59%, O 30%"}, {"frequency_cm-1": 217, "symmetry": "Au (∥ b)", "relative_intensity": 7, "raman_active": false, "kinetic_energy": "Mn 48%, O 42%"}, {"frequency_cm-1": 223, "symmetry": "Ag", "relative_intensity": null, "raman_active": true, "kinetic_energy": "O 38%, V 36%, Ag 25%", "motion": "shifts VO₄ groups"}, {"frequency_cm-1": 241, "symmetry": "Bu (⊥ b)", "relative_intensity": 4, "raman_active": false, "kinetic_energy": "O 44%, Mn 22%, Ag 16%", "motion": "stretches Ag–O"}, {"frequency_cm-1": 242, "symmetry": "Bg", "relative_intensity": null, "raman_active": true, "kinetic_energy": "O 74%, V 16%", "motion": "turns VO₄ groups"}, {"frequency_cm-1": 249, "symmetry": "Ag", "relative_intensity": null, "raman_active": true, "kinetic_energy": "O 84%", "motion": "turns VO₄ groups"}, {"frequency_cm-1": 256, "symmetry": "Bu (⊥ b)", "relative_intensity": 5, "raman_active": false, "kinetic_energy": "Mn 46%, O 46%"}, {"frequency_cm-1": 264, "symmetry": "Au (∥ b)", "relative_intensity": 0, "raman_active": false, "kinetic_energy": "Mn 43%, O 30%, V 26%"}, {"frequency_cm-1": 308, "symmetry": "Au (∥ b)", "relative_intensity": 0, "raman_active": false, "kinetic_energy": "O 95%", "motion": "bends VO₄ groups"}, {"frequency_cm-1": 313, "symmetry": "Bu (⊥ b)", "relative_intensity": 2, "raman_active": false, "kinetic_energy": "O 89%", "motion": "bends VO₄ groups"}, {"frequency_cm-1": 325, "symmetry": "Ag", "relative_intensity": null, "raman_active": true, "kinetic_energy": "O 97%", "motion": "bends VO₄ groups"}, {"frequency_cm-1": 327, "symmetry": "Bg", "relative_intensity": null, "raman_active": true, "kinetic_energy": "O 90%", "motion": "bends VO₄ groups"}, {"frequency_cm-1": 333, "symmetry": "Bu (⊥ b)", "relative_intensity": 0, "raman_active": false, "kinetic_energy": "O 90%", "motion": "bends VO₄ groups"}, {"frequency_cm-1": 342, "symmetry": "Au (∥ b)", "relative_intensity": 2, "raman_active": false, "kinetic_energy": "O 90%", "motion": "bends VO₄ groups"}, {"frequency_cm-1": 343, "symmetry": "Bg", "relative_intensity": null, "raman_active": true, "kinetic_energy": "O 97%", "motion": "bends VO₄ groups"}, {"frequency_cm-1": 350, "symmetry": "Bg", "relative_intensity": null, "raman_active": true, "kinetic_energy": "O 83%, V 17%", "motion": "bends VO₄ groups"}, {"frequency_cm-1": 352, "symmetry": "Ag", "relative_intensity": null, "raman_active": true, "kinetic_energy": "O 94%", "motion": "bends VO₄ groups"}, {"frequency_cm-1": 353, "symmetry": "Ag", "relative_intensity": null, "raman_active": true, "kinetic_energy": "O 92%", "motion": "bends VO₄ groups"}, {"frequency_cm-1": 364, "symmetry": "Ag", "relative_intensity": null, "raman_active": true, "kinetic_energy": "O 83%, V 17%", "motion": "bends VO₄ groups"}, {"frequency_cm-1": 372, "symmetry": "Bu (⊥ b)", "relative_intensity": 0, "raman_active": false, "kinetic_energy": "O 79%, V 15%", "motion": "bends VO₄ groups"}, {"frequency_cm-1": 381, "symmetry": "Au (∥ b)", "relative_intensity": 0, "raman_active": false, "kinetic_energy": "O 81%", "motion": "bends VO₄ groups"}, {"frequency_cm-1": 384, "symmetry": "Ag", "relative_intensity": null, "raman_active": true, "kinetic_energy": "O 84%, V 15%", "motion": "bends VO₄ groups"}, {"frequency_cm-1": 385, "symmetry": "Bg", "relative_intensity": null, "raman_active": true, "kinetic_energy": "O 91%", "motion": "bends VO₄ groups"}, {"frequency_cm-1": 385, "symmetry": "Bu (⊥ b)", "relative_intensity": 15, "raman_active": false, "kinetic_energy": "O 79%, V 17%", "motion": "bends VO₄ groups"}, {"frequency_cm-1": 387, "symmetry": "Au (∥ b)", "relative_intensity": 3, "raman_active": false, "kinetic_energy": "O 76%, V 16%", "motion": "bends VO₄ groups"}, {"frequency_cm-1": 397, "symmetry": "Bg", "relative_intensity": null, "raman_active": true, "kinetic_energy": "O 83%", "motion": "bends VO₄ groups"}, {"frequency_cm-1": 402, "symmetry": "Bu (⊥ b)", "relative_intensity": 0, "raman_active": false, "kinetic_energy": "O 83%, V 15%", "motion": "bends VO₄ groups"}, {"frequency_cm-1": 407, "symmetry": "Au (∥ b)", "relative_intensity": 2, "raman_active": false, "kinetic_energy": "O 84%", "motion": "bends VO₄ groups"}, {"frequency_cm-1": 744, "symmetry": "Bg", "relative_intensity": null, "raman_active": true, "kinetic_energy": "O 64%, V 36%", "motion": "stretches V–O antisymmetrically"}, {"frequency_cm-1": 746, "symmetry": "Ag", "relative_intensity": null, "raman_active": true, "kinetic_energy": "O 64%, V 36%", "motion": "stretches V–O antisymmetrically"}, {"frequency_cm-1": 751, "symmetry": "Bg", "relative_intensity": null, "raman_active": true, "kinetic_energy": "O 65%, V 35%", "motion": "stretches V–O antisymmetrically"}, {"frequency_cm-1": 751, "symmetry": "Ag", "relative_intensity": null, "raman_active": true, "kinetic_energy": "O 65%, V 35%", "motion": "stretches V–O antisymmetrically"}, {"frequency_cm-1": 754, "symmetry": "Bu (⊥ b)", "relative_intensity": 49, "raman_active": false, "kinetic_energy": "O 67%, V 33%", "motion": "stretches V–O antisymmetrically"}, {"frequency_cm-1": 760, "symmetry": "Bu (⊥ b)", "relative_intensity": 100, "raman_active": false, "kinetic_energy": "O 66%, V 34%", "motion": "stretches V–O antisymmetrically"}, {"frequency_cm-1": 762, "symmetry": "Au (∥ b)", "relative_intensity": 45, "raman_active": false, "kinetic_energy": "O 66%, V 34%", "motion": "stretches V–O antisymmetrically"}, {"frequency_cm-1": 766, "symmetry": "Au (∥ b)", "relative_intensity": 71, "raman_active": false, "kinetic_energy": "O 67%, V 33%", "motion": "stretches V–O antisymmetrically"}, {"frequency_cm-1": 808, "symmetry": "Bu (⊥ b)", "relative_intensity": 48, "raman_active": false, "kinetic_energy": "O 83%, V 17%", "motion": "stretches V–O"}, {"frequency_cm-1": 825, "symmetry": "Bg", "relative_intensity": null, "raman_active": true, "kinetic_energy": "O 97%", "motion": "stretches V–O symmetrically"}, {"frequency_cm-1": 825, "symmetry": "Ag", "relative_intensity": null, "raman_active": true, "kinetic_energy": "O 93%", "motion": "stretches V–O"}, {"frequency_cm-1": 826, "symmetry": "Au (∥ b)", "relative_intensity": 0, "raman_active": false, "kinetic_energy": "O 92%", "motion": "stretches V–O"}, {"frequency_cm-1": 851, "symmetry": "Ag", "relative_intensity": null, "raman_active": true, "kinetic_energy": "O 75%, V 25%", "motion": "stretches V–O antisymmetrically"}, {"frequency_cm-1": 857, "symmetry": "Au (∥ b)", "relative_intensity": 1, "raman_active": false, "kinetic_energy": "O 74%, V 26%", "motion": "stretches V–O antisymmetrically"}, {"frequency_cm-1": 857, "symmetry": "Bu (⊥ b)", "relative_intensity": 44, "raman_active": false, "kinetic_energy": "O 86%", "motion": "stretches V–O"}, {"frequency_cm-1": 912, "symmetry": "Bg", "relative_intensity": null, "raman_active": true, "kinetic_energy": "O 74%, V 26%", "motion": "stretches V–O antisymmetrically"}]}, "ground_state": {"method": "r²SCAN+U", "program": "dft", "energy_above_hull_meV_per_atom": 23, "magnetic_order": "ferromagnetic", "kind_of_order_is_decided_in_this_method": false}, "notes_on_the_results": {"notes": ["The Born charges, as means over directions and each element's atoms, are 1.29 for Ag, 2.73 for Sr, 2.89 for Mn, 3.86 for V and −1.99 for O. A line's dipole needn't follow from the mean Born charges, since their principal values run from −3.74 to −0.88 for O.", "The remaining notes are on the crystal's structure and ground state.", "The magnetic order is undecided, since the lowest states are too close to rank with confidence."]}, "run_times": {"this_property": ["r²SCAN+U finite-difference Γ-point phonons with their ground state (28 atoms, 50 k-points, spin-polarised): 41 min on 16 vCPUs (AMD EPYC).", "r²SCAN+U single point with Berry-phase polarisation, 43 runs (28 atoms, 75 k-points, spin-polarised): 4.0 to 8.3 min each on 16 vCPUs (AMD EPYC), summing to 3.5 h.", "HSE06 single point (28 atoms, 16 k-points, spin-polarised): 61 s on 16 vCPUs (AMD EPYC).", "HSE06 DFPT permittivity and Born charges with their ground state (28 atoms, 16 k-points, spin-polarised): 18 min on 32 vCPUs (AMD EPYC).", "Together these used 78 vCPU-hours."]}}